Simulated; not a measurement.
{"material": "amorphous Si₇₀Al₁₃Zr₉Y₈ oxynitride with 38% N", "nominal_atomic_percent": {"Al": 5.01, "N": 23.34, "O": 38.08, "Si": 27.0, "Y": 3.09, "Zr": 3.47}, "how_its_cells_were_made": "The learned potential PET-MAD-S 1.6 cooled 6 melts of about 100 atoms (starting temperature 3800 to 4400 K) at 84 to 96 K/ps, with its pressure corrected to DFT's, to 45% of their starting temperature, and then to 300 K in a few ps. VASP, in r²SCAN+rVV10 without spin, then relaxed each glass's atoms and volume at 0 K. Springs kept the hot anions from pairing. So fast a quench leaves more disorder than a real glass has, and the composition may really crystallise or unmix.", "cells": 6, "density": {"method": "The volume that VASP's r²SCAN+rVV10 gave after the learned potential's quench.", "known_error": "It was 4% from the measured density (root mean square) in 45 oxide glasses and dense films.", "g_per_cm3": 3.3}, "thermal_conductivity": {"method": "Calculated by the harmonic theory of Allen and Feldman, in r²SCAN+rVV10 without spin, by our plane-wave PAW DFT code. That relaxed each cell's atoms again at its volume, to 0.003 eV/Å, and found its force constants by perturbation theory, at 500 eV and Γ. They were interpolated to 4×4×4 wavevectors, with the long-ranged forces of the Born charges. A mode's diffusivity sums its couplings to the others by the heat flux, and we gave that sum's delta function a Gaussian's standard deviation of 1.5 to 1.6 meV, which is four spacings of the lower half of the modes. The modes have Bose–Einstein statistics, and the structure is frozen at every temperature. Anharmonicity, the long free paths of sound waves, any electrons' heat and a film's interfaces are left out.", "known_error": "It usually reads low, and it failed its check on films. For about 55 bulk oxide glasses at room temperature, it gave a median 0.8 of the measured value, and 0.65 to 1.1 for eight in ten. About a quarter of those were measured as diffusivities, which we multiplied by our own heat capacities. For 19 oxide and nitride films the median was 0.8 too, but that range was 0.5 to 1.6, and it predicted the changes between one laboratory's films no better than assuming none. In–Zn and In–Ga–Zn oxides read 0.45 to 0.75, and no oxide of Hf or Zr could be checked. Other temperatures are nearly unchecked, and the cold values can be much lower still, as Si₃N₄'s was at 100 K.", "numerical_tests": "In tests on three to fourteen oxide cells each, other k-points, a higher cutoff or HSE06 moved the value at 300 K by under 2%. Twice the atoms moved Al₂O₃'s by 2%, and SiO₂'s by −1 ± 8%. VASP's force constants, with our own sum, agreed within 3% in two cells.", "at_300_k_w_per_m_k": 0.996, "its_standard_error_over_the_cells": 0.02, "by_cell_at_300_k_w_per_m_k": {"1": 1.05, "2": 1.04, "3": 0.938, "4": 0.987, "5": 1.04, "6": 0.912}, "thermal_diffusivity_at_300_k_mm2_per_s": 0.479, "by_temperature_w_per_m_k": {"100 K": 0.424, "150 K": 0.635, "200 K": 0.792, "250 K": 0.908, "300 K": 0.996, "400 K": 1.11, "500 K": 1.19, "600 K": 1.23}}, "minimum_thermal_conductivity": {"method": "Cahill and Pohl's formula, for comparison, with the speeds of sound from Voigt's averages of VASP's r²SCAN+rVV10 elastic constants. For those a learned potential proposed how the ions follow a strain.", "known_error": "For about 75 oxides and nitrides, the value at 300 K was a median 1.0 times the measured one, and 0.7 to 1.6 for eight in ten. Such cells' Young's moduli average about a fifth under the measured ones, so the speeds are probably a tenth low.", "longitudinal_and_transverse_speeds_km_per_s": [7.29, 4.0], "at_300_k_w_per_m_k": 1.3, "at_high_temperature_w_per_m_k": 1.6}, "thermodynamics": {"method": "Our harmonic sums over the same r²SCAN+rVV10 modes of our DFT code, at constant volume.", "known_error": "They weren't checked against measurements. They leave out anharmonicity, expansion, the glass transition and the configurational entropy.", "heat_capacity_j_per_g_k": {"100 K": 0.2, "150 K": 0.334, "200 K": 0.451, "250 K": 0.549, "300 K": 0.63, "400 K": 0.749, "500 K": 0.827, "600 K": 0.878}, "vibrational_entropy_at_300_k_j_per_k_and_mole_of_atoms": 13.3, "zero_point_energy_mev_per_atom": 99.0}, "vibrations": {"method": "Our sums over the same harmonic r²SCAN+rVV10 modes and Allen–Feldman diffusivities of our DFT code, with the cells pooled. A participation ratio is 1 where all atoms share a mode's energy equally.", "known_error": "They weren't checked against measurements. In four cells of various glasses, VASP's wavenumbers agreed within about 5 cm⁻¹ (root mean square). So small a cell describes the lowest band poorly, and overstates a localised mode's participation ratio.", "columns": ["per cent of the modes", "their mean diffusivity in mm²/s", "per cent of the conductivity at 300 K", "their mean participation ratio at Γ", "per cent of the infrared intensity at Γ, by the Born charges of every cell"], "by_wavenumber_per_cm": {"0 to 100": [3.5, 1.004, 11.8, 0.2, 0.4], "100 to 200": [11.6, 0.64, 24.2, 0.34, 2.0], "200 to 300": [13.0, 0.542, 21.5, 0.45, 3.1], "300 to 400": [13.4, 0.465, 17.0, 0.46, 5.4], "400 to 500": [11.8, 0.397, 11.1, 0.45, 9.2], "500 to 600": [8.7, 0.339, 5.9, 0.38, 7.7], "600 to 700": [7.4, 0.28, 3.3, 0.3, 7.2], "700 to 800": [6.6, 0.186, 1.6, 0.25, 10.8], "800 to 900": [7.1, 0.197, 1.4, 0.2, 18.2], "900 to 1000": [7.2, 0.205, 1.1, 0.17, 17.8], "1000 to 1100": [5.8, 0.232, 0.8, 0.15, 11.2], "1100 to 1200": [3.0, 0.193, 0.3, 0.08, 5.2], "1200 to 1300": [0.6, 0.1, 0.0, 0.03, 1.4], "1300 to 1400": [0.2, 0.028, 0.0, 0.02, 0.5]}}, "dielectric_response": {"method": "Perturbation theory in r²SCAN+rVV10 by our DFT code, on a shifted 2×2×2 mesh, with the ions' part from the harmonic modes at Γ. One soft mode can dominate that part in a cell, so these are medians over every cell.", "known_error": "These weren't themselves checked against measurements. In 356 oxide cells both constants were a median 2% above those of a method in VASP, whose static constant erred by about 25% against measured oxides. That one was 1.6 to 1.8 times too high for five of nine films with much La or Zr, and only 0.4 to 0.6 of the four highest measured constants, those of Nb₂O₅, SrTa₂O₆, LaLuO₃ and a bismuth borate.", "electronic_dielectric_constant": 3.37, "static_dielectric_constant": 9.34, "mean_born_charges_e": {"Al": 2.86, "N": -2.32, "O": -1.98, "Si": 3.27, "Y": 3.71, "Zr": 4.46}}, "run_times": ["r²SCAN+rVV10 relaxation, perturbation theory with a field and Allen–Feldman sums in our DFT code, 6 runs (96 to 104 atoms): 366 to 471 s each on 16 vCPUs (AMD EPYC)."]}